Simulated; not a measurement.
{"material": "amorphous Hf₅₅Si₃₆Ta₉ oxide", "nominal_atomic_percent": {"Hf": 18.06, "O": 67.16, "Si": 11.82, "Ta": 2.96}, "how_its_cells_were_made": "The learned potential PET-MAD-S 1.6 cooled 6 melts of about 99 atoms (starting temperature 4000 to 4400 K) at 89 to 97 K/ps, with its pressure corrected to DFT's, to 45% of their starting temperature, and then to 300 K in a few ps. VASP, in r²SCAN+rVV10 without spin, then relaxed each glass's atoms and volume at 0 K. Springs kept the hot anions from pairing. So fast a quench leaves more disorder than a real glass has, and the composition may really crystallise or unmix.", "cell": "Number 4 of 6. One cell's values scatter about the glass's.", "atoms_in_the_cell": {"Hf": 17, "O": 66, "Si": 11, "Ta": 4}, "structure": {"method": "A learned potential's quench, last relaxed in r²SCAN+rVV10 by our DFT code.", "cubic_cell_side_angstrom": 10.948, "positions_angstrom": {"Hf": [[2.84, 6.79, 4.65], [6.86, 4.09, 2.51], [1.35, 0.46, 6.83], [8.14, 7.13, 3.66], [2.15, 4.6, 1.69], [5.71, 8.12, 5.83], [5.74, 1.97, 8.57], [7.25, 7.57, 0.68], [9.99, 5.1, 2.27], [10.38, 5.72, 5.96], [2.08, 4.19, 6.76], [4.42, 3.28, 4.38], [3.27, 3.91, 9.79], [1.23, 9.77, 3.91], [0.17, 7.77, 0.62], [8.4, 2.4, 0.21], [0.93, 2.46, 4.08]], "O": [[2.46, 2.96, 8.29], [8.92, 0.32, 10.06], [6.56, 4.84, 7.27], [4.41, 1.69, 9.99], [2.72, 3.33, 3.33], [3.67, 7.92, 6.17], [6.73, 6.21, 10.31], [4.81, 7.5, 1.3], [0.69, 4.37, 5.11], [1.36, 4.17, 10.64], [4.84, 7.36, 4.05], [0.1, 0.13, 8.35], [0.63, 0.5, 4.98], [2.14, 8.09, 0.57], [1.4, 7.85, 3.95], [5.15, 1.86, 6.65], [3.17, 5.49, 8.25], [6.58, 0.19, 8.75], [9.87, 2.27, 4.14], [3.57, 3.24, 0.82], [7.45, 8.8, 4.78], [8.85, 5.04, 8.99], [3.15, 6.18, 2.71], [5.57, 7.42, 7.65], [8.32, 0.12, 3.83], [7.22, 9.2, 10.54], [1.51, 6.54, 6.25], [6.45, 3.82, 4.81], [0.41, 3.64, 2.35], [0.3, 4.64, 7.75], [10.34, 7.45, 7.08], [9.1, 7.0, 1.48], [4.19, 1.02, 4.53], [10.02, 2.89, 10.11], [3.31, 5.7, 0.12], [1.07, 9.36, 6.12], [7.46, 2.84, 9.29], [6.4, 3.39, 0.62], [8.38, 5.01, 3.47], [6.77, 0.85, 0.31], [5.2, 3.96, 9.17], [1.91, 8.13, 8.25], [8.75, 4.28, 0.96], [4.11, 7.9, 9.81], [3.25, 0.04, 6.96], [0.71, 6.11, 1.77], [7.72, 8.85, 2.37], [7.03, 6.43, 5.3], [9.96, 6.69, 4.23], [7.89, 2.32, 2.4], [10.4, 9.1, 10.2], [0.14, 9.61, 2.07], [5.0, 4.82, 2.97], [5.41, 2.46, 2.77], [10.78, 6.32, 10.24], [9.72, 0.98, 1.73], [3.55, 4.84, 5.45], [5.5, 10.12, 6.0], [2.0, 2.33, 5.89], [8.79, 4.58, 6.07], [6.61, 6.39, 2.33], [4.08, 0.5, 1.75], [3.17, 9.83, 3.65], [0.52, 0.39, 10.92], [5.79, 10.32, 3.28], [1.26, 0.85, 2.62]], "Si": [[0.9, 7.97, 6.98], [8.97, 1.44, 3.15], [3.5, 7.32, 0.26], [10.48, 10.65, 9.79], [7.33, 10.73, 10.12], [4.54, 0.44, 6.09], [4.29, 10.89, 3.24], [7.29, 9.87, 3.55], [0.24, 0.23, 1.54], [7.24, 4.86, 5.79], [4.86, 6.46, 2.65]], "Ta": [[10.69, 4.57, 9.56], [5.0, 1.97, 0.91], [7.02, 4.79, 9.09], [3.67, 7.29, 8.09]]}}, "density": {"method": "The volume that VASP's r²SCAN+rVV10 gave after the learned potential's quench.", "known_error": "It was 4% from the measured density (root mean square) in 45 oxide glasses and dense films.", "g_per_cm3": 6.48}, "thermal_conductivity": {"method": "Calculated by the harmonic theory of Allen and Feldman, in r²SCAN+rVV10 without spin, by our plane-wave PAW DFT code. That relaxed the cell's atoms again at its volume, to 0.003 eV/Å, and found its force constants by perturbation theory, at 500 eV and Γ. They were interpolated to 4×4×4 wavevectors, with the long-ranged forces of the Born charges. A mode's diffusivity sums its couplings to the others by the heat flux, and we gave that sum's delta function a Gaussian's standard deviation of 1.3 meV, which is four spacings of the lower half of the modes. The modes have Bose–Einstein statistics, and the structure is frozen at every temperature. Anharmonicity, the long free paths of sound waves, any electrons' heat and a film's interfaces are left out.", "known_error": "It usually reads low, and it failed its check on films. For about 55 bulk oxide glasses at room temperature, it gave a median 0.8 of the measured value, and 0.65 to 1.1 for eight in ten. About a quarter of those were measured as diffusivities, which we multiplied by our own heat capacities. For 19 oxide and nitride films the median was 0.8 too, but that range was 0.5 to 1.6, and it predicted the changes between one laboratory's films no better than assuming none. In–Zn and In–Ga–Zn oxides read 0.45 to 0.75, and no oxide of Hf or Zr could be checked. Other temperatures are nearly unchecked, and the cold values can be much lower still, as Si₃N₄'s was at 100 K.", "cautions": ["Some of these results are doubtful; see the notes after them."], "at_300_k_w_per_m_k": 0.599, "along_x_y_and_z_at_300_k_w_per_m_k": [0.648, 0.561, 0.588], "by_temperature_w_per_m_k": {"100 K": 0.301, "150 K": 0.408, "200 K": 0.49, "250 K": 0.552, "300 K": 0.599, "400 K": 0.662, "500 K": 0.7, "600 K": 0.723}, "notes_on_the_results": {"cautions": ["In this cell, some interpolated modes away from Γ are imaginary, and are left out."]}}, "dielectric_response": {"method": "Perturbation theory in r²SCAN+rVV10 by our DFT code, on a shifted 2×2×2 mesh, with the ions' part from the harmonic modes at Γ. One soft mode can dominate that part in a cell.", "known_error": "These weren't themselves checked against measurements. In 356 oxide cells both constants were a median 2% above those of a method in VASP, whose static constant erred by about 25% against measured oxides. That one was 1.6 to 1.8 times too high for five of nine films with much La or Zr, and only 0.4 to 0.6 of the four highest measured constants, those of Nb₂O₅, SrTa₂O₆, LaLuO₃ and a bismuth borate.", "electronic_dielectric_constant": 3.43, "static_dielectric_constant": 12.8, "mean_born_charges_e": {"Hf": 4.69, "O": -2.14, "Si": 3.6, "Ta": 5.52}}, "run_times": ["r²SCAN+rVV10 relaxation, perturbation theory with a field and Allen–Feldman sums in our DFT code (98 atoms): 837 s on 16 vCPUs (AMD EPYC)."]}